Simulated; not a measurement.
{"molecule": "HfCl4(OMe2)", "what": "The cross section and rate for the ionisation of tetrachloro(dimethyl ether)hafnium by electrons, with its polarisability, in the gas", "formula": "C2H6Cl4HfO", "ligands": {"OMe2": "dimethyl ether"}, "about": "Each species is calculated as one molecule in vacuum, in its lowest form found. Molecules are chosen to fill series, and some have never been made.", "series": ["The ions of MCl4(OMe2), in the gas", "The ions of Hf(OMe2)X4, in the gas", "The ions of HfCl4L (L neutral), in the gas"], "method": {"structure": "The lowest form found of the neutral, a singlet, from starts that the learned potential OrbMol-v2 proposed. It was relaxed in ωB97X-D3(BJ), in PySCF.", "cross_section": "The binary-encounter-Bethe (BEB) model of Kim and Rudd (Phys. Rev. A 50, 3954), a formula with no fitted constant, on the binding and kinetic energies of Hartree–Fock orbitals from PySCF 2.15.1. Those are in def2-TZVP. The level with the largest share (94%) of the orbital that ωB97X-D3(BJ)'s ion lacks is moved to ωB97M-V's vertical ionisation energy, as is any that lies above that, and the others keep Hartree–Fock's energies, which are often too deep. The rates depend strongly on those levels, so they're rougher than the peak. It's the total over all the ions that a collision gives, but leaves out excitation followed by autoionisation. Orbitals of like energies are listed together. Atoms beyond Ne have that basis uncontracted, and SBKJC core potentials, after Huo and Kim (Chem. Phys. Lett. 319, 576). Ionisation from those cores is left out.", "on_G₀W₀'s_levels": "The same sum, on ωB97X-D3(BJ)'s orbitals in that basis, with their binding energies from PySCF's G₀W₀ (density-fitted, by analytic continuation), and with no level moved. Each estimates a band of the photoelectron spectrum, without spin–orbit coupling, though beyond about 20 eV a real band often breaks up into satellites. Levels that DFT puts deeper than 40 eV only keep DFT's energies, and are marked so. A level's make-up is Löwdin's, in the free atoms' orbitals.", "dipole_and_polarisability": "ωB97M-V without its VV10 term, in PySCF, with all electrons in x2c-TZVPPall and diffuse functions. The polarisability is the electronic part alone, from the dipole in small static fields."}, "checks_against_measurements": ["On 1 measured peak cross section of a transition metal's compound, BEB on Hartree–Fock's levels is off by 0.30 Å² (2.0%), but that is too few to judge. BEB on G₀W₀'s levels is off by 9.7%.", "The rates, and the cross sections away from the peak, aren't checked.", "On 23 measured first photoelectron bands of transition metals' compounds (mostly closed shells), G₀W₀ is off by a mean of 0.25 eV (2.6%) and at most 0.7 eV, which passes the limit of 5% that was set beforehand. Their deeper levels aren't checked.", "On 16 measured polarisabilities (of hydrides, halides, three metallocenes and OsO4), ωB97M-V is off by a mean of 0.31 Å³ (3.6%), which passes the limit of 6% that was set beforehand, as do its trends. It had no case like this one, so this counts as unchecked."], "vertical_ionisation_energy_eV": {"ωB97M-V": 10.96, "PBE0-D3(BJ)": 10.52, "r²SCAN-D4": 10.15, "B2GP-PLYP-D3(BJ)": 10.92}, "Hartree–Fock_orbitals_[binding_eV,kinetic_eV,electrons]": [[11.9, 24.3, 4, "moved to the ionisation energy"], [12.6, 24.4, 4], [13.0, 23.0, 2], [13.0, 27.1, 2], [13.4, 21.8, 2], [13.4, 25.9, 2], [13.6, 27.2, 2], [13.9, 30.4, 2], [14.0, 25.5, 2], [14.1, 35.5, 2], [14.8, 25.0, 2], [15.7, 39.0, 2], [15.9, 32.7, 2], [16.4, 28.2, 2], [19.0, 43.7, 2], [19.8, 38.0, 4], [25.5, 42.2, 2], [27.7, 40.3, 2], [29.0, 16.0, 6], [29.5, 14.6, 2], [39.4, 68.6, 2], [47.1, 43.2, 6], [83.8, 33.2, 2], [308.1, 436.0, 4], [561.9, 794.4, 2]], "BEB_cross_section_Å²": {"12 eV": 0.258, "15 eV": 2.26, "20 eV": 7.45, "30 eV": 14.7, "50 eV": 20.9, "70 eV": 22.3, "100 eV": 21.7, "200 eV": 17.2, "500 eV": 10.1, "1000 eV": 6.11}, "its_peak": {"eV": 75, "Å²": 22.3}, "BEB_rate_coefficient_for_Maxwellian_electrons_m³_per_s": {"kT = 2 eV": {"value": 3.1e-16, "with_the_methods'_highest_and_lowest_ionisation_energies": [3.1e-16, 4.1e-16]}, "kT = 3 eV": {"value": 3.3e-15, "with_the_methods'_highest_and_lowest_ionisation_energies": [3.3e-15, 3.8e-15]}, "kT = 5 eV": {"value": 2.5e-14, "with_the_methods'_highest_and_lowest_ionisation_energies": [2.5e-14, 2.7e-14]}, "kT = 10 eV": {"value": 1.4e-13, "with_the_methods'_highest_and_lowest_ionisation_energies": [1.4e-13, 1.5e-13]}}, "on_G₀W₀'s_levels": {"G₀W₀_levels_[binding_eV,kinetic_eV,electrons,make-up]": [[11.2, 24.7, 4, "98% Cl 3p"], [11.7, 23.7, 2, "99% Cl 3p"], [11.8, 35.4, 4, "66% Cl 3p, 22% O 2p"], [12.2, 23.4, 2, "92% Cl 3p"], [12.3, 27.3, 2, "79% Cl 3p"], [12.5, 22.2, 2, "80% Cl 3p"], [12.6, 24.5, 2, "81% Cl 3p"], [12.8, 29.7, 2, "64% Cl 3p"], [13.0, 26.0, 4, "80% Cl 3p"], [13.6, 26.4, 2, "75% Cl 3p"], [14.5, 38.9, 2, "27% C 2p, 27% O 2p"], [14.9, 32.6, 2, "51% C 2p, 34% H 1s"], [15.5, 28.7, 2, "60% C 2p, 36% H 1s"], [17.7, 44.7, 2, "39% C 2p, 36% O 2p"], [17.9, 36.0, 4, "40% C 2p, 33% O 2p"], [22.8, 43.5, 2, "34% C 2s, 34% H 1s"], [24.2, 16.1, 6, "90% Cl 3s"], [24.6, 14.7, 2, "84% Cl 3s"], [24.7, 41.8, 2, "45% C 2s, 26% H 1s"], [33.6, 68.8, 2, "61% O 2s"], [42.8, 43.1, 6, "98% Hf 5p", "DFT's"], [75.1, 33.7, 2, "98% Hf 5s", "DFT's"], [281.9, 435.6, 4, "99% C 1s", "DFT's"], [525.4, 793.8, 2, "100% O 1s", "DFT's"]], "BEB_cross_section_Å²": {"12 eV": 0.248, "15 eV": 3.35, "20 eV": 9.31, "30 eV": 17.5, "50 eV": 24.0, "70 eV": 25.3, "100 eV": 24.4, "200 eV": 19.2, "500 eV": 11.1, "1000 eV": 6.71}, "its_peak": {"eV": 72, "Å²": 25.3}, "BEB_rate_coefficient_for_Maxwellian_electrons_m³_per_s": {"kT = 2 eV": 4.3e-16, "kT = 3 eV": 4.3e-15, "kT = 5 eV": 3.2e-14, "kT = 10 eV": 1.7e-13}, "agreement": "Its first level, at 11.16 eV, is 2% above ωB97M-V's vertical ionisation energy without its spin–orbit shift. Its peak is 13% above that on Hartree–Fock's levels, and its rate at kT = 3 eV is 32% above theirs."}, "in_ωB97M-V": {"dipole_moment_D": 5.88, "mean_polarisability_Å³": 18.6}, "atoms_in_ωB97X-D3(BJ)_Å": "Hf 0.000 0.000 0.000; Cl 0.568 -0.698 -2.167; Cl -0.627 2.247 0.365; Cl 2.174 0.205 0.824; Cl -0.719 -1.668 1.488; C -2.528 0.595 -2.028; O -2.202 -0.073 -0.797; C -3.287 0.045 0.141; H -2.646 1.675 -1.845; H -1.708 0.416 -2.731; H -3.462 0.170 -2.427; H -3.018 -0.527 1.035; H -3.443 1.105 0.398; H -4.197 -0.378 -0.311", "run_times": ["ωB97X-D3(BJ) relaxations of a neutral species, with its vibrations, and its single points in four functionals and with spin–orbit coupling, and its ions at that structure, its Hartree–Fock orbitals and its dipole in small fields, in PySCF (14 atoms): 1,841 s on 8 vCPUs (AMD EPYC).", "ωB97X-D3(BJ) single points of a neutral and its cation, with the neutral's Hartree–Fock orbitals and G0W0 levels, in PySCF (14 atoms): 228 s on 8 vCPUs (Intel Xeon)."]}